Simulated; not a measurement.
{"material": "amorphous Ti₀.₉Tb₀.₁O₁.₉₅ on 4H-SiC", "family": "amorphous insulators on GaN and silicon carbide", "design": {"channel": "4H-SiC", "host": "Ti", "guest": "Tb", "share": 0.1, "nitrogen": 0}, "what": "one cell of amorphous Ti₀.₉Tb₀.₁O₁.₉₅", "formula": "Tb4Ti32O70", "method": "Quenched from the melt with the learned potential PET-MAD, which also gave the vibrations, and relaxed with its cell in r²SCAN (our DFT code). The gap with vibrations is from one snapshot, so its difference from the gap at rest is noisy. A gap is at Γ. It passes over one filled level for every 20 anions, and up to as many empty ones that are spread over fewer than ten atoms. The number of empty levels that are passed over is 0 in r²SCAN, 0 in HSE06, and in dielectric-dependent PBE0 0 at rest and 2 in the snapshot. So those four gaps may not all end on the same level. With no empty level passed over in each, and the same filled ones, the gaps would be 3.34, 4.55, 5.04 and 4.35 eV. Our DFT code is version 0.2.0, and VASP is version 6.6.1, in our patched build r10. PET-MAD gives forces in two ways, as the gradient of its energy and by a quicker direct prediction, which needn't agree with it. This cell was quenched with the gradient, and the glasses in the method's own check against measurements with the direct forces. The optical permittivity is from r²SCAN in VASP.", "check_against_measurements": {"summary": "Barriers for holes were compared with 18 photoemission values from three groups, mostly of simple oxides on GaN. A change of insulator within one group's values was 0.63 eV off, against 1.03 eV for predicting no change, but among the metal oxides alone it was hardly better than predicting no change. Barriers for electrons failed the same check (1.6 eV off, no better than no change), and oxynitrides, the interface's own dipole and the other properties are unchecked.", "properties": {"barrier for holes": {"bar": "missed, with an error in a change of 0.63 eV, where 0.5 was allowed and predicting no change gives 1.03", "least_change_taken_as_resolved": "0.65 eV"}}, "failed": {"barrier for electrons": "an error in a change of 1.63 eV, against a bar of 0.50 and 1.60 for predicting no change"}}, "known_limit": "Against 12 measured cases on GaN and SiC, ten of this method's conduction edges were within about 0.8 eV, as often high as low. MgO's was about 3 eV too low, and that of an oxide of Al and Ti 1.5 eV too high. So a change in the barrier for electrons between insulators was no better than predicting none. Where our DFT code holds a lanthanide's 4f shell in the core, it uses pslibrary's PAW files with an added f projector. That projector was set by agreement with VASP, so a repeat in VASP isn't wholly independent.", "caveats": ["The learned potential treated Tb as Y. DFT has Tb with its 4f shell in the core, so the edges leave out any 4f levels.", "By our own rule, a cell is partly crystallised if its cations' strongest Bragg peak is over half a perfect crystal's. Glassy ones have 0.15 to 0.4 of it, and some lie between.", "The hybrid's gaps of these glasses can miss those of real films by about 2 eV either way. Silica's is 9.9 eV against a measured 8.9 (Afanas'ev and Stesmans, 2000), and MgO's barriers on GaN are 2.3 eV for holes and 0.1 for electrons, against a measured 1.2 and 2.8 (Supardan and colleagues, 2019)."], "quench_ps": 13.8, "partly_crystallised": false, "density_g_cm3": 3.866, "optical_permittivity_zz": 4.508, "gap_ev": {"r2scan": 3.339, "hse06": 4.548, "dielectric_dependent_pbe0": 5.039, "dielectric_dependent_pbe0_with_vibrations": 4.645}, "cations": {"Tb": {"anions_around": 7.5, "median_bond_angstrom": 2.363}, "Ti": {"anions_around": 5.281, "median_bond_angstrom": 1.917}}, "largest_force_left_ev_angstrom": 0.038, "structure_from_learned_potential": {"lattice_angstrom": [[11.266, 0.0, 0.0], [0.0, 11.266, 0.0], [0.0, 0.0, 11.266]], "sites_fractional": [["O", 0.1777, 0.9652, 0.4966], ["O", 0.4639, 0.7558, 0.5075], ["O", 0.9763, 0.4785, 0.0064], ["O", 0.5899, 0.3765, 0.8246], ["O", 0.2438, 0.7531, 0.4936], ["O", 0.6282, 0.829, 0.123], ["Ti", 0.3666, 0.6885, 0.3982], ["Ti", 0.3673, 0.3841, 0.5226], ["Ti", 0.7393, 0.3134, 0.0962], ["Ti", 0.2082, 0.1128, 0.562], ["Ti", 0.412, 0.0528, 0.1706], ["Ti", 0.3376, 0.8577, 0.6023], ["Ti", 0.7973, 0.2319, 0.5401], ["O", 0.8427, 0.3948, 0.1964], ["O", 0.9771, 0.0137, 0.8461], ["O", 0.2218, 0.4071, 0.5952], ["Ti", 0.4777, 0.7187, 0.861], ["O", 0.7198, 0.2194, 0.946], ["O", 0.9232, 0.3219, 0.5847], ["Ti", 0.913, 0.5469, 0.8696], ["O", 0.3317, 0.7293, 0.9342], ["O", 0.5098, 0.1371, 0.2944], ["Ti", 0.9978, 0.4368, 0.1596], ["Tb", 0.9253, 0.8315, 0.9542], ["O", 0.2967, 0.6583, 0.2429], ["O", 0.0262, 0.6284, 0.5909], ["O", 0.5768, 0.6203, 0.7628], ["O", 0.201, 0.2889, 0.8268], ["O", 0.8137, 0.1387, 0.7658], ["Ti", 0.4687, 0.3019, 0.2712], ["Ti", 0.1097, 0.16, 0.8601], ["Ti", 0.4644, 0.0993, 0.6213], ["O", 0.9846, 0.004, 0.0705], ["Ti", 0.1837, 0.7168, 0.8488], ["O", 0.0176, 0.4575, 0.7627], ["O", 0.4161, 0.4425, 0.182], ["O", 0.54, 0.1299, 0.7626], ["O", 0.3272, 0.1958, 0.181], ["Ti", 0.1577, 0.9537, 0.0716], ["O", 0.7293, 0.4476, 0.9963], ["O", 0.1453, 0.0637, 0.2257], ["O", 0.8535, 0.072, 0.5486], ["O", 0.6677, 0.9117, 0.3557], ["Ti", 0.915, 0.4852, 0.6054], ["O", 0.8458, 0.5131, 0.4716], ["O", 0.1897, 0.0768, 0.9662], ["O", 0.5199, 0.7031, 0.2981], ["Tb", 0.4163, 0.7605, 0.1277], ["O", 0.984, 0.2236, 0.9383], ["O", 0.1922, 0.8004, 0.7089], ["Tb", 0.8266, 0.8859, 0.4779], ["O", 0.5339, 0.6402, 0.0024], ["O", 0.8048, 0.5141, 0.731], ["Ti", 0.6181, 0.4654, 0.6928], ["O", 0.541, 0.86, 0.9051], ["O", 0.8015, 0.666, 0.9371], ["O", 0.8978, 0.7767, 0.134], ["O", 0.3482, 0.5352, 0.4266], ["O", 0.8131, 0.7357, 0.3467], ["O", 0.1096, 0.8422, 0.2274], ["Ti", 0.6254, 0.9444, 0.0079], ["O", 0.5197, 0.3668, 0.405], ["O", 0.4347, 0.9294, 0.2783], ["O", 0.9632, 0.8844, 0.6389], ["O", 0.1567, 0.1817, 0.4237], ["O", 0.0271, 0.2554, 0.2131], ["Ti", 0.2925, 0.4873, 0.2601], ["Ti", 0.1746, 0.4283, 0.7483], ["Ti", 0.1877, 0.2368, 0.2687], ["Ti", 0.9566, 0.1065, 0.1928], ["O", 0.4624, 0.4298, 0.6357], ["O", 0.6863, 0.3132, 0.6396], ["Ti", 0.082, 0.769, 0.5732], ["Ti", 0.9658, 0.7308, 0.2631], ["O", 0.8227, 0.1606, 0.121], ["Ti", 0.5437, 0.0083, 0.3925], ["O", 0.7648, 0.276, 0.3989], ["Ti", 0.6889, 0.595, 0.034], ["O", 0.3578, 0.2099, 0.5598], ["O", 0.5338, 0.0627, 0.0657], ["O", 0.627, 0.567, 0.5437], ["Ti", 0.6685, 0.7574, 0.2659], ["O", 0.3054, 0.3355, 0.3517], ["O", 0.7021, 0.6015, 0.1954], ["Ti", 0.9432, 0.0406, 0.6854], ["O", 0.701, 0.8077, 0.6017], ["O", 0.4337, 0.9667, 0.5108], ["O", 0.013, 0.8116, 0.423], ["O", 0.3193, 0.9319, 0.0926], ["O", 0.3162, 0.0175, 0.6729], ["O", 0.0072, 0.5763, 0.2416], ["O", 0.7733, 0.9657, 0.9515], ["Ti", 0.8587, 0.1183, 0.9337], ["O", 0.6152, 0.3283, 0.1905], ["O", 0.1676, 0.4072, 0.1925], ["O", 0.9429, 0.0111, 0.3276], ["Ti", 0.5852, 0.7071, 0.6123], ["Ti", 0.0959, 0.9513, 0.3465], ["Tb", 0.7042, 0.4554, 0.357], ["O", 0.5953, 0.106, 0.5203], ["O", 0.2307, 0.566, 0.8112], ["O", 0.0873, 0.1267, 0.6778], ["O", 0.0147, 0.6757, 0.8532], ["O", 0.1254, 0.8299, 0.9731], ["O", 0.4352, 0.7907, 0.7126], ["Ti", 0.6583, 0.2342, 0.7907]]}, "structure_after_r2scan": {"lattice_angstrom": [[11.113, -0.081, 0.321], [-0.081, 11.179, 0.05], [0.321, 0.05, 11.375]], "sites_fractional": [["O", 0.1572, 0.9663, 0.4952], ["O", 0.4677, 0.7559, 0.515], ["O", 0.9946, 0.4762, 0.0076], ["O", 0.588, 0.3689, 0.8271], ["O", 0.2468, 0.7615, 0.4969], ["O", 0.6214, 0.8351, 0.1182], ["Ti", 0.3763, 0.6946, 0.4001], ["Ti", 0.3755, 0.3837, 0.5208], ["Ti", 0.7479, 0.3121, 0.0856], ["Ti", 0.2072, 0.1104, 0.5562], ["Ti", 0.408, 0.0559, 0.1714], ["Ti", 0.3377, 0.8523, 0.6111], ["Ti", 0.8133, 0.2368, 0.5371], ["O", 0.843, 0.3962, 0.1904], ["O", 0.9835, 0.0116, 0.8455], ["O", 0.224, 0.408, 0.5934], ["Ti", 0.4666, 0.7085, 0.8674], ["O", 0.7204, 0.2158, 0.9433], ["O", 0.9391, 0.3249, 0.5825], ["Ti", 0.9068, 0.5321, 0.878], ["O", 0.3207, 0.7146, 0.9463], ["O", 0.5068, 0.1405, 0.2916], ["Ti", 0.0025, 0.438, 0.1588], ["Tb", 0.9214, 0.8285, 0.9663], ["O", 0.2949, 0.665, 0.257], ["O", 0.0321, 0.6309, 0.5959], ["O", 0.5683, 0.6105, 0.7654], ["O", 0.2086, 0.2887, 0.8202], ["O", 0.816, 0.1301, 0.768], ["Ti", 0.4717, 0.3084, 0.2677], ["Ti", 0.1159, 0.1562, 0.8541], ["Ti", 0.4643, 0.0972, 0.6154], ["O", 0.9829, 0.0053, 0.0712], ["Ti", 0.1771, 0.7143, 0.8501], ["O", 0.0152, 0.4534, 0.7684], ["O", 0.4209, 0.4548, 0.1858], ["O", 0.5392, 0.1226, 0.7548], ["O", 0.3285, 0.2041, 0.1798], ["Ti", 0.1579, 0.9558, 0.0681], ["O", 0.7621, 0.4471, 0.9766], ["O", 0.1438, 0.0644, 0.2233], ["O", 0.8626, 0.0752, 0.5501], ["O", 0.671, 0.9131, 0.3468], ["Ti", 0.9225, 0.4889, 0.6084], ["O", 0.8591, 0.5144, 0.4758], ["O", 0.1946, 0.0768, 0.9609], ["O", 0.5258, 0.7086, 0.2973], ["Tb", 0.4186, 0.7625, 0.1293], ["O", 0.9872, 0.2225, 0.9327], ["O", 0.185, 0.8033, 0.7102], ["Tb", 0.8166, 0.8906, 0.4819], ["O", 0.5303, 0.6333, 0.0037], ["O", 0.8039, 0.5124, 0.7331], ["Ti", 0.6223, 0.4613, 0.6945], ["O", 0.5254, 0.8534, 0.9134], ["O", 0.7974, 0.667, 0.9428], ["O", 0.8639, 0.7895, 0.1553], ["O", 0.3578, 0.5393, 0.4312], ["O", 0.7999, 0.7222, 0.36], ["O", 0.0954, 0.8438, 0.2229], ["Ti", 0.6176, 0.944, 0.0009], ["O", 0.5291, 0.3715, 0.3966], ["O", 0.4299, 0.9301, 0.2771], ["O", 0.9529, 0.8799, 0.6422], ["O", 0.1558, 0.182, 0.4206], ["O", 0.029, 0.2555, 0.2041], ["Ti", 0.2958, 0.4941, 0.2722], ["Ti", 0.1777, 0.429, 0.7462], ["Ti", 0.1872, 0.2421, 0.2693], ["Ti", 0.9521, 0.1079, 0.1918], ["O", 0.4683, 0.4184, 0.6346], ["O", 0.695, 0.3066, 0.6425], ["Ti", 0.0796, 0.7769, 0.5732], ["Ti", 0.9553, 0.7344, 0.2684], ["O", 0.82, 0.1595, 0.1173], ["Ti", 0.5414, 0.0079, 0.384], ["O", 0.7804, 0.2847, 0.3989], ["Ti", 0.6839, 0.5838, 0.031], ["O", 0.3597, 0.2074, 0.5525], ["O", 0.5307, 0.0669, 0.062], ["O", 0.6353, 0.5652, 0.5498], ["Ti", 0.6818, 0.7616, 0.256], ["O", 0.3105, 0.3384, 0.3543], ["O", 0.7012, 0.5984, 0.1864], ["Ti", 0.9429, 0.038, 0.6876], ["O", 0.6921, 0.813, 0.6146], ["O", 0.4265, 0.9669, 0.5055], ["O", 0.0032, 0.8098, 0.4238], ["O", 0.3182, 0.9333, 0.0949], ["O", 0.309, 0.0154, 0.6702], ["O", 0.9983, 0.5845, 0.2345], ["O", 0.7732, 0.9617, 0.9498], ["Ti", 0.8604, 0.1147, 0.9334], ["O", 0.6128, 0.3318, 0.1667], ["O", 0.1674, 0.4142, 0.2109], ["O", 0.9346, 0.013, 0.328], ["Ti", 0.5807, 0.703, 0.6187], ["Ti", 0.0882, 0.9544, 0.344], ["Tb", 0.7188, 0.4671, 0.3594], ["O", 0.5984, 0.0984, 0.5112], ["O", 0.2362, 0.5691, 0.7994], ["O", 0.0883, 0.1315, 0.6753], ["O", 0.0134, 0.6708, 0.862], ["O", 0.1235, 0.8315, 0.9732], ["O", 0.4298, 0.7841, 0.7212], ["Ti", 0.6571, 0.227, 0.7908]]}, "run_times": ["r²SCAN and HSE06 on the channel's crystal in our DFT code (8 atoms): 8 s on 16 vCPUs (Intel Xeon).", "melt and quench of the insulator on the channel with PET-MAD, 10 runs (283 atoms): 989 to 1,533 s each on 16 vCPUs (AMD EPYC, Intel Xeon).", "r²SCAN relaxation of the stack in our DFT code, 10 runs (379 atoms): 213 to 399 s each on 16 vCPUs (AMD EPYC, Intel Xeon).", "melt, quench and vibrations of the glass with PET-MAD, on its energy's gradient, 6 runs (106 atoms): 2,608 to 4,984 s each on 4 vCPUs (AMD EPYC, Intel Xeon).", "r²SCAN relaxation of the glass in our DFT code, 6 runs (106 atoms): 219 to 380 s each on 16 vCPUs (AMD EPYC).", "levels of the glass in our DFT code, once with HSE06 and twice with dielectric-dependent PBE0, 6 runs (106 atoms): 284 to 649 s each on 16 vCPUs (AMD EPYC, Intel Xeon)."]}